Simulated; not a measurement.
{"formula": "BaS", "space_group": "Fm-3m", "property": "point defect", "of": {"defect": "Eu on Ba's site"}, "method": {"name": "HSE06 supercell at one k-point, with the atoms held where r²SCAN+rVV10 left them after a search in PBEsol, and corrected for its size", "program": "VASP 6.6.1, with our DFT code for the band gap and the permittivities, and pydefect 0.10.1 for the correction", "known_error": "Levels of a 4f shell weren't checked against measurement, but in r²SCAN Eu's lay 1.1 and 2.9 eV nearer the valence band, in two crystals, than an empirical model of spectra puts them."}, "notes": ["Charges from +3 to −1 were calculated, in a supercell of 54 atoms whose images lie 13.6 Å apart. There, at one mean-value k-point, away from Γ, VASP relaxed 16 defect structures with PBEsol, and then, with r²SCAN+rVV10, the best at each charge that the defect held. A relaxation stops, often at its first step in the second functional, once it is predicted to gain under 4 meV more in the first or 8 meV in the second, and that gain is counted. One that runs out of steps may have up to 50 meV left. The size correction (after Kumagai and Oba) uses a static permittivity of 12.7.", "Where Eu has a partly filled d or f shell, its levels are less sure, since its structures and spins come from semilocal functionals, and a hybrid too can misplace such a shell. Spin–orbit coupling is left out, though it is strong in the f shell of Eu.", "Each charge's spin was set by Hund's rule. Only the nearest neighbours are listed, so longer bonds may be left out.", "The remaining notes are on the crystal's structure and ground state.", "The gap in r²SCAN+rVV10 is typically 20 to 30% too narrow, by our tests."], "caution": "Some of these results are doubtful; see the notes after them.", "structure": {"cell": {"a": 6.392}, "sites": [["Ba", "4a", 0, 0, 0], ["S", "4b", 0.5, 0.5, 0.5]], "relaxed_in": "r²SCAN+rVV10", "starting_structure": "a measured one from the Crystallography Open Database"}, "values": {"host_band_gap_eV": 3.12, "stable_charges": [1, 0], "transition_levels": [{"charges": "+1/0", "above_valence_band_eV": 1.07, "below_conduction_band_eV": 2.05}]}, "ground_state": {"method": "r²SCAN+rVV10", "program": "our DFT code", "energy_above_hull_meV_per_atom": 0, "magnetic_order": "none"}, "notes_on_the_results": {"notes": ["VASP then ran HSE06 on three of the defect's structures and on the perfect cell, with the atoms held. Those are the states that were stable in r²SCAN or might become so, with any other spin that lay lowest in PBEsol but that neither of the two could hold, and the hybrid hasn't tested any other charge. The valence-band top is the perfect cell's highest level, moved by r²SCAN's step from its k-point to the true top, and the gap of 3.1 eV is HSE06's by our DFT code.", "As the Fermi level rises through the gap, the defect's charge goes from +1 to 0. (+1/0) lies 1.07 eV above the valence-band top and 2.05 eV below the conduction-band bottom. No negative state was found to be stable in the gap.", "Counting from the valence-band top, the study from r²SCAN+rVV10's energies, in the same gap, has (+1/0) at 1.27 eV.", "At a charge of +1, with six unpaired electrons and 97% of the atoms' spin on one Eu, it has 6 S at 2.95 Å, where Ba had 6 S at 3.20 Å. At a charge of 0, with seven unpaired electrons and 99% of the atoms' spin on one Eu, it has 6 S at 3.04 Å, where Ba had 6 S at 3.20 Å.", "In HSE06 some of the charge is in a band at a charge of +3, so that state is left out.", "HSE06 often makes so wide a gap too narrow, by a few tenths of an eV or, in the widest, by over 2 eV, so levels may lie further from one edge or both than is given, and one just inside the true gap may be missed."]}, "run_times": {"this_property": ["Our DFT code, r²SCAN single point, 2 runs (2 atoms): 4 s (5×5×5 k-mesh) and 4 s (8×8×8 k-mesh) on 4 vCPUs (AMD EPYC).", "Our DFT code, r²SCAN single point with band energies, 3 runs (2 atoms, 5×5×5 k-mesh): from 3 s (bands at 6 k-points) to 5 s (bands at 47 k-points) on 4 vCPUs (AMD EPYC), summing to 12 s.", "Our DFT code, HSE06 single point with band energies (2 atoms, 5×5×5 k-mesh, bands at 2 k-points): 10 s on 16 vCPUs (Intel Xeon).", "Our DFT code, r²SCAN single point with band energies (2 atoms, 7×7×7 k-mesh, bands at 4 k-points): 4 s on 4 vCPUs (Intel Xeon).", "Our DFT code, r²SCAN DFPT Γ-point phonons, permittivity and Born charges with their ground state (2 atoms, 6×6×6 k-mesh, further k-points of its own for the field's response): 11 s on 4 vCPUs (Intel Xeon).", "pydefect, finite-size charge corrections, 21 runs: 1 to 3 s each on 4 vCPUs, summing to 41 s.", "Its runs, timed or not, include those on the perfect crystal, and the semilocal search for the defect's structures."]}}